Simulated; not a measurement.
{"formula": "Cu3NbSe4", "space_group": "P-43m", "property": "the gap and the moments in a hybrid functional", "method": {"name": "a hybrid functional, starting from the crystal as relaxed in r²SCAN", "program": "dft", "settings": {"hybrid": "B3LYP"}, "run_in": "B3LYP", "as_run": ["The DFT code calculated the crystal as relaxed in r²SCAN, with no atom moved, in B3LYP, which has 20% exact exchange at every range, with parameters fitted to molecules."], "in_general": "Bands and any moments are made self-consistent in the hybrid from the ground state's magnetic order, with atoms held and without spin–orbit coupling. The less a crystal screens, the more exact exchange it needs. In our tests against 125 nonmagnetic solids' measured gaps, HSE06 was mostly nearer where PBE0 gave under 5 eV, which averaged 0.5 too wide. PBE0 was nearer above. Beyond 6.5 eV both fell short. The DFT code gives the levels and the moments, and our own scripts find the band edges among them."}, "notes": ["The DFT code calculated the crystal as relaxed in r²SCAN, with no atom moved, in B3LYP, which has 20% exact exchange at every range, with parameters fitted to molecules."], "structure": {"cell": {"a": 5.663}, "sites": [["Cu", "3c", 0, 0.5, 0.5], ["Nb", "1b", 0.5, 0.5, 0.5], ["Se", "4e", 0.2505, 0.2505, 0.2505]], "relaxed_in": "r²SCAN", "starting_structure": "a calculated one from the Materials Project"}, "values": {"band_gap_by_B3LYP_in_eV": 2.61}, "notes_on_the_results": {"notes": ["Band gap (B3LYP): 2.61 eV, indirect, from R to X. The least direct gap is 3.13 eV, at a point near k = (0.5, 0.5, 0.27). r²SCAN's own gap is 1.54 eV, and its least direct gap is 1.98 eV. Here k is in the reciprocal axes of the conventional cell."]}, "run_times": {"this_calculation": ["B3LYP single point with band energies (8 atoms, 54 k-points, bands at 3 k-points): 26 s on 16 vCPUs (AMD EPYC)."]}}